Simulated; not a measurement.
{"formula": "Ca2Zn5Ge3", "space_group": "Ibam", "property": "Bader charges", "method": {"name": "r²SCAN, with Bader's analysis of the density", "program": "our DFT code", "known_error": "In our tests on over 100 crystals, our DFT code's and VASP's mean charges of an element differed by 0.01 e in the median, and by about 0.3 e at most, in perchlorates, where our DFT code's match a calculation with all the electrons."}, "notes": ["Sites are numbered by element in the order of the structure's list, and are given only where an element's atoms differ by 0.05 e or more.", "A Bader charge is not an oxidation state: in a salt it's usually smaller, and in an alloy it also counts how the atoms share the space.", "Our own script averages the atoms' charges, and gives any maximum of the density on a bond between two like atoms of a non-metal or metalloid to those atoms.", "Electrons between the atoms, as in an electride, count as an atom's unless the density has a maximum there."], "structure": {"cell": {"a": 10.812, "b": 11.781, "c": 5.851}, "sites": [["Ca", "8j", 0.2456, 0.3755, 0], ["Zn", "4a", 0, 0, 0.25], ["Zn", "8g", 0, 0.2418, 0.25], ["Zn", "8j", 0.1313, 0.6293, 0], ["Ge", "4b", 0.5, 0, 0.25], ["Ge", "8j", 0.1429, 0.1233, 0]], "relaxed_in": "r²SCAN", "starting_structure": "a calculated one from the Alexandria database"}, "values": {"mean_charges_e": {"Ca": 1.41, "Zn": -0.04, "Ge": -0.87}, "charges_of_unlike_sites_e": {"Zn1": 0.18, "Zn2": 0.02, "Zn3": -0.21, "Ge1": -0.59, "Ge2": -1.0}, "mean_basin_volumes_Å3": {"Ca": 14.2, "Zn": 17.0, "Ge": 24.3}}, "ground_state": {"method": "r²SCAN", "program": "our DFT code", "energy_above_hull_meV_per_atom": 9, "magnetic_order": "none"}, "run_times": {"this_property": ["Our DFT code, r²SCAN single point with Bader charges (20 atoms, 288 k-points): 50 s on 16 vCPUs (Intel Xeon)."]}}